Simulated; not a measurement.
{"series": "Competing phases: rutile TiO₂ with n times 2 Y for Ti and 1 W for Ti, in the lowest arrangement found, stress-free", "what_changes": "the share", "about": "These values are gathered from the members' own records, and the series may have further members that aren't given here. A pair of members is compared in the methods that have both. The methods disagree on it if two put it in opposite orders, each by more than any stated margin, and it's otherwise too close to tell if one is within that margin. Signs are counted likewise. A percentage is null where the mean size is within the margin. Agreement between methods doesn't show that they're right.", "quantities": [{"quantity": "the anatase phase's energy over the rutile one's, in meV per formula unit", "methods_and_checks": [{"for": ["n = 0"], "about": "DFT in VASP at 0 K, in small ordered cells, from structures that the learned potential PET-MAD proposed. Each functional has its own relaxations, but for HSE06, which is on the r²SCAN+rVV10 structures. Of the checks against measurements that bear on such cells, r²SCAN+rVV10 passed none and missed 1, as the members' records say. Every method here puts undoped anatase, brookite and α-PbO₂-type TiO₂ below rutile, though all three are measured to lie above it."}, {"for": ["n = 1 in 16 formula units, Ti₁₃Y₂WO₃₂", "n = 1 in 8 formula units, Ti₅Y₂WO₁₆"], "about": "DFT in VASP at 0 K, in small ordered cells, from structures that the learned potential PET-MAD proposed. Each functional has its own relaxations, but for HSE06, which is on the r²SCAN+rVV10 structures. Of the checks against measurements that bear on such cells, r²SCAN+rVV10 passed none and missed 1, as the members' records say. A doped cell is one arrangement in one shape of cell, either of which can decide the sign of a change. Every method here puts undoped anatase, brookite and α-PbO₂-type TiO₂ below rutile, though all three are measured to lie above it."}], "members": [{"member": "n = 0", "r²SCAN+rVV10": -4.3, "PBEsol": -62.8, "LDA": -34.6, "HSE06": -91.3}, {"member": "n = 1 in 16 formula units, Ti₁₃Y₂WO₃₂", "note": "As the cell repeats, its added Y and W atoms form endless rows of sites under 4.7 Å apart. ", "r²SCAN+rVV10": 14.4, "PBEsol": -46.3, "LDA": -10.2, "HSE06": -86.8}, {"member": "n = 1 in 8 formula units, Ti₅Y₂WO₁₆", "note": "As the cell repeats, its added W and Y atoms form endless rows of sites under 4.7 Å apart. The anatase cell is partly rebuilt, since its framework has 2 bonds that the ideal phase lacks.", "r²SCAN+rVV10": -82.3, "PBEsol": -104.0, "LDA": -101.5, "HSE06": -124.8}], "agreement": {"margin": 1.5, "all methods": {"on_each_member's_sign": {"agree": 2, "disagree": 1}, "on_each_pair's_order": {"agree": 3, "disagree": 0}}, "PBEsol against r²SCAN+rVV10": {"on_each_member's_sign": {"agree": 2, "disagree": 1}, "on_each_pair's_order": {"agree": 3, "disagree": 0}, "mean_difference": -47.0, "mean_absolute_difference_as_percent_of_the_mean_size": 139.5, "mean_absolute_difference_in_changes_between_members_as_percent_of_their_mean_size": 40.3}, "LDA against r²SCAN+rVV10": {"on_each_member's_sign": {"agree": 2, "disagree": 1}, "on_each_pair's_order": {"agree": 3, "disagree": 0}, "mean_difference": -24.7, "mean_absolute_difference_as_percent_of_the_mean_size": 73.4, "mean_absolute_difference_in_changes_between_members_as_percent_of_their_mean_size": 11.5}, "HSE06 against r²SCAN+rVV10": {"on_each_member's_sign": {"agree": 2, "disagree": 1}, "on_each_pair's_order": {"agree": 3, "disagree": 0}, "mean_difference": -76.9, "mean_absolute_difference_as_percent_of_the_mean_size": 228.4, "mean_absolute_difference_in_changes_between_members_as_percent_of_their_mean_size": 60.7}}}, {"quantity": "the α-PbO₂-type phase's energy over the rutile one's, in meV per formula unit", "methods_and_checks": [{"for": ["n = 0"], "about": "DFT in VASP at 0 K, in small ordered cells, from structures that the learned potential PET-MAD proposed. Each functional has its own relaxations, but for HSE06, which is on the r²SCAN+rVV10 structures. Of the checks against measurements that bear on such cells, r²SCAN+rVV10 passed none and missed 1, as the members' records say. Every method here puts undoped anatase, brookite and α-PbO₂-type TiO₂ below rutile, though all three are measured to lie above it."}, {"for": ["n = 1 in 16 formula units, Ti₁₃Y₂WO₃₂", "n = 1 in 8 formula units, Ti₅Y₂WO₁₆"], "about": "DFT in VASP at 0 K, in small ordered cells, from structures that the learned potential PET-MAD proposed. Each functional has its own relaxations, but for HSE06, which is on the r²SCAN+rVV10 structures. Of the checks against measurements that bear on such cells, r²SCAN+rVV10 passed none and missed 1, as the members' records say. A doped cell is one arrangement in one shape of cell, either of which can decide the sign of a change. Every method here puts undoped anatase, brookite and α-PbO₂-type TiO₂ below rutile, though all three are measured to lie above it."}], "members": [{"member": "n = 0", "r²SCAN+rVV10": -26.6, "PBEsol": -22.4, "LDA": -28.5, "HSE06": -6.2}, {"member": "n = 1 in 16 formula units, Ti₁₃Y₂WO₃₂", "note": "As the cell repeats, its added Y and W atoms form endless rows of sites under 4.7 Å apart. The α-PbO₂-type cell is partly rebuilt, since its framework has 4 bonds that the ideal phase lacks.", "r²SCAN+rVV10": -81.7, "PBEsol": -67.4, "LDA": -78.0, "HSE06": -62.7}, {"member": "n = 1 in 8 formula units, Ti₅Y₂WO₁₆", "note": "As the cell repeats, its added W and Y atoms form endless rows of sites under 4.7 Å apart. The α-PbO₂-type cell is partly rebuilt, since its framework has 4 bonds that the ideal phase lacks.", "r²SCAN+rVV10": -233.0, "PBEsol": -202.3, "LDA": -250.8, "HSE06": -173.1}], "agreement": {"margin": 1.5, "all methods": {"on_each_member's_sign": {"agree": 3, "disagree": 0}, "on_each_pair's_order": {"agree": 3, "disagree": 0}}, "PBEsol against r²SCAN+rVV10": {"on_each_member's_sign": {"agree": 3, "disagree": 0}, "on_each_pair's_order": {"agree": 3, "disagree": 0}, "mean_difference": 16.4, "mean_absolute_difference_as_percent_of_the_mean_size": 14.4, "mean_absolute_difference_in_changes_between_members_as_percent_of_their_mean_size": 12.8}, "LDA against r²SCAN+rVV10": {"on_each_member's_sign": {"agree": 3, "disagree": 0}, "on_each_pair's_order": {"agree": 3, "disagree": 0}, "mean_difference": -5.33, "mean_absolute_difference_as_percent_of_the_mean_size": 6.9, "mean_absolute_difference_in_changes_between_members_as_percent_of_their_mean_size": 10.4}, "HSE06 against r²SCAN+rVV10": {"on_each_member's_sign": {"agree": 3, "disagree": 0}, "on_each_pair's_order": {"agree": 3, "disagree": 0}, "mean_difference": 33.1, "mean_absolute_difference_as_percent_of_the_mean_size": 29.1, "mean_absolute_difference_in_changes_between_members_as_percent_of_their_mean_size": 19.8}}}]}